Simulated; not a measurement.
{"formula": "LaGaO3", "space_group": "Imma", "property": "refractive index and optical absorption", "method": {"name": "r²SCAN by independent particles, moved to HSE06's gap, without excitons, local fields, phonons or spin–orbit coupling", "program": "dft", "known_error": "In our tests on 54 crystals with direct gaps over 1.2 eV, it missed the refractive index measured below the gap by 3% on average, while Abbe numbers were about a quarter too high, and absorption near the edge was often only half the measured."}, "notes": ["r²SCAN misplaces the f levels of La, so the transitions from or to them are unreliable.", "The remaining notes are on the crystal's structure and ground state.", "A measured crystal that otherwise matches it is reported with a distortion to a lower symmetry, which the calculated one lacks.", "The gap in r²SCAN is typically 20 to 30% too narrow, by our tests."], "structure": {"cell": {"a": 5.487, "b": 7.759, "c": 5.539}, "sites": [["La", "4e", 0, 0.25, 0.4943], ["Ga", "4a", 0, 0, 0], ["O", "4e", 0, 0.25, 0.9273], ["O", "8g", 0.25, 0.0394, 0.25]], "relaxed_in": "r²SCAN", "starting_structure": "a calculated one from the Materials Project"}, "values": {"refractive_index_at_long_wavelengths": 2.07, "electronic_permittivity": 4.28, "refractive_index_at_589_nm": 2.11, "refractive_index_at_589_nm_by_polarisation": {"along a": 2.09, "along b": 2.09, "along c": 2.13}, "birefringence_at_long_wavelengths": 0.042, "birefringence_at_589_nm": 0.045, "abbe_number": 42, "onset_of_direct_absorption_at_1_per_μm_eV": 5.48, "onset_above_band_gap_eV": 0.28, "onset_of_direct_absorption_at_10_per_μm_eV": 6.18, "direct_absorption_at_589_nm_per_μm": 0, "efficiency_of_an_ideal_solar_cell_0.5_μm_thick_by_direct_absorption_percent": 0.0}, "ground_state": {"method": "r²SCAN", "program": "dft", "energy_above_hull_meV_per_atom": 0, "magnetic_order": "none"}, "notes_on_the_results": {"notes": ["Every transition is moved up by 0.98 eV, which makes the least direct gap 5.30 eV, as in HSE06. The band gap in HSE06 is 5.20 eV, and without phonons nothing is absorbed between the two.", "The transition across r²SCAN's least direct gap, at Γ, is forbidden or nearly so: its Kane energy 2|p|²/m is under 0.01 eV. The first transition at that point whose mean Kane energy is 1 eV or more lies 0.06 eV higher.", "Some polarisation reaches 1 per μm at 5.39 eV, and at 5.52 eV all of them do, a spread of 0.14 eV. By axis, it is first reached at 5.39 eV along a, 5.50 eV along b and 5.52 eV along c.", "Up to 12 eV, the mean ε₂, smoothed, has peaks of 5.0 at 7.1 eV and 7.8 at 9.2 eV.", "The onsets share the error of HSE06's gap. In our tests on crystals other than halides to which it gave 4 to 6 eV, HSE06 missed 14 measured band gaps by 0.4 eV on average, nearly always too narrow, and 28 edges of absorption by as much, either way."]}, "run_times": {"this_property": ["HSE06 single point with band energies (10 atoms, 48 k-points, bands at 6 k-points): 11 s on 16 vCPUs (AMD EPYC).", "r²SCAN single point with independent-particle optics, 2 runs (10 atoms, 5×5×5 k-mesh): 10 s (1 k-point for the optics, 41 empty bands) and 1.7 min (52 empty bands) on 4 vCPUs (AMD EPYC).", "Together these used 10 vCPU-minutes."]}}